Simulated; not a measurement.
{"formula": "HfPdPt", "space_group": "I4mm", "property": "orbital make-up of the electronic states", "method": {"name": "r²SCAN, with Löwdin's projections of the states", "program": "our DFT code", "known_error": "In our tests on 61 crystals, our DFT code and VASP agreed within 0.05 eV on a centre and 1 point on a share nine times in ten, but another choice of orbitals often changes a share by 10 to 60% of itself, and typically moves a centre by 0.1 eV, or by 0.3 for an early metal's d and 0.7 for a metal's p."}, "notes": ["Our DFT code projects the states on free atoms' orbitals, made orthogonal by Löwdin's method, and our own script averages over energy, so counts and shares are approximate.", "A shell's centre is the mean energy of the middle 80% of its filled states, over all its element's atoms, and its marks are the means around their 10% and 90% points. Its count includes its share of the bonds, so a formally empty shell has one too.", "Energies are from the Fermi level, and states are counted down to −12 eV, or −17 for Hf 5d. A shell may have gaps between its marks, so its centre is a mean and needn't be a level. Weight in a distant band can pull a mark far out, and the centre too.", "Densities of states are of both spins, and are converged to about 5%, except beside narrow peaks and in dips. Those at the Fermi level are averaged over about 0.1 eV, so beside a steep edge they take in its tail.", "The rest of the states lies in shells that aren't named, such as most elements' outer s, or in no orbital, as between the atoms. Most metals' empty p shells aren't projected on, so their neighbours' counts and shares take in part of that weight.", "These states are calculated without spin–orbit coupling, which would split Hf 5d and Pt 5d."], "values": {"filled_shells": {"Hf 5d": {"electrons_per_atom": 2.8, "centre_eV": -2.84, "lower_mark_eV": -5.2, "upper_mark_eV": -0.3}, "Pd 4d": {"electrons_per_atom": 9.3, "centre_eV": -2.93, "lower_mark_eV": -4.8, "upper_mark_eV": -1.2}, "Pt 5d": {"electrons_per_atom": 9.0, "centre_eV": -3.19, "lower_mark_eV": -4.9, "upper_mark_eV": -1.2}}, "states_at_the_fermi_level_per_eV_per_atom": 0.53, "mean_states_per_eV_per_atom_in_ranges_from_the_fermi_level": {"−1.5 to 0 eV": 0.99, "−0.3 to 0 eV": 0.56, "0 to 0.3 eV": 0.42, "0 to 1.5 eV": 0.32}, "shares_at_the_fermi_level_percent": {"Hf 5d": 53, "Pt 5d": 11, "Pd 4d": 8, "the rest": 27}, "states_at_the_fermi_level_per_eV_per_atom_of_its_element": {"Hf 5d": 0.84, "Pd 4d": 0.13, "Pt 5d": 0.18}}, "structure": {"cell": {"a": 3.426, "c": 8.689}, "sites": [["Hf", "2a", 0, 0, 0], ["Pd", "2a", 0, 0, 0.3345], ["Pt", "2a", 0, 0, 0.6559]], "relaxed_in": "r²SCAN", "starting_structure": "a calculated one from the Open Quantum Materials Database"}, "ground_state": {"method": "r²SCAN", "program": "our DFT code", "energy_above_hull_meV_per_atom": 66, "magnetic_order": "none"}, "notes_on_the_results": {"notes": ["Within 1.5 eV of the Fermi level the density of states, per eV and atom and averaged over about 0.1 eV, is highest (2.10) at the lower end of that range. Within 1.5 eV of the Fermi level it is lowest (0.26) at the upper end of that range."]}, "run_times": {"this_property": ["Our DFT code, r²SCAN single point with density of states (3 atoms, 11×11×11 k-mesh, 21×21×21 k-mesh for the density of states): 94 s on 4 vCPUs (Intel Xeon)."]}}